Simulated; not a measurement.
{"material": "RbAu4In2", "space_group": "I4/mcm (140)", "method": "Plane-wave PAW DFT in our DFT code, on a perfect, fully ordered crystal, which may really be disordered, or stable only at another pressure or temperature. The main method, r²SCAN, relaxed it at 0 K within its space group, and searched its primitive cell for a lower electronic or magnetic state. Its Fermi surface is in r²SCAN, PBEsol, LAK (the meta-GGA of Lebeda, Aschebrock and Kümmel), HSE06 and r²SCAN with spin–orbit coupling, all from that structure and any moments, with no further search. Spin–orbit coupling is left out unless it's named. The interpolated bands were cut into sheets at a row of energies, for a thermal mean at 295 K, and Chambers's formula was summed over the electrons' semiclassical orbits on them, without magnetic breakdown. Except in any section on phonons, the scattering isn't calculated. Every state is assumed to have either the same mean free path λ or the same relaxation time, whose size then cancels from the weak-field Hall coefficient. In r²SCAN, PBEsol, LAK, HSE06 and r²SCAN with spin–orbit coupling the sheets are the program's coarser ones, since the run with the usual ones failed. The Hall tensors for assumed scattering in r²SCAN, PBEsol, LAK, HSE06 and r²SCAN with spin–orbit coupling, at 295 K, and any bands' parts of them, come instead from further runs, in which our own code summed the weak-field limit of Chambers's formula over the sheets' triangles, with no orbits. Those sheets were cut at the usual accuracy, though in PBEsol, LAK, HSE06 and r²SCAN with spin–orbit coupling without the program's optional refinement.", "definitions": "The Hall tensor R is that of E = (R B) × J, and is negative for electrons. Its mean is a third of its trace. The Hall density is 1/|eR|, from that mean, and counts the carriers only for a single round pocket. ρλ is the resistivity times an equal path, and its mean is that of the mean conductivity. The Hall mobility is the size of the mean R over the mean resistivity, so in an anisotropic metal it mixes directions. It's left out where the anisotropy is extreme, or puts it above the mobility for every choice of axes. The ballistic conductance is per area of the named plane. x lies along a, y in the plane of a and b, and z at right angles to both.", "tests": "Our tests, as shares of a Hall tensor's largest component (or of 0.5e-10 m³/C, if that is more), for assumed scattering: in the main method, finer meshes and sheets moved about 4,000 metals' tensors at 0 K by a median 0.3%, about one in 100 by over 10%, and the worst by 56%. Our own sum over the triangles stands in for the orbits where the usual sheets failed, where ρλ differs over tenfold between directions, or where the tensors at 0 and 295 K lie very far apart. In PBEsol, VASP with BoltzTraP2 repeated 131 cells of up to 8 atoms within a median 2.5% for equal paths and 5% for equal times, though a tenth were over about 20% off, and the worst 73%. The finer settings moved the mean transverse magnetoresistance at 100 T nm by a median 0.3% of itself and up to 20%, where it's over 0.001%. HSE06's k-mesh is twice as coarse as the others', and neither it nor the phonons' meshes were tested.", "lab_check": "Our Hall coefficients missed their lab check, which was fixed beforehand for equal paths. In 15 nonmagnetic compounds at room temperature, two of them silicides and none an aluminide, the main method's differed from the measured ones by a median 59%, with one sign wrong, and 5 of 14 elements' signs were wrong too. For equal times the compounds' differed by 57%, with no sign wrong. With the phonons' own scattering they differed by 39%, with no sign wrong, in the 14 that gave a value. Most of the measurements are of films or were read off figures, and three doubtful ones were left out. Other studies of three of our worst misses, which we looked for only afterwards, differ from those used by up to tenfold and lie nearer to ours, so these figures may overstate our errors up to twofold.", "doubts": ["Some of these results are doubtful; see the notes after them."], "with_the_phonons'_scattering": "Its phonons weren't calculated, so its stability is unchecked too.", "Hall_coefficient_at_295_K_for_assumed_scattering_1e-10_m3_C": {"r²SCAN": {"equal_mean_free_paths": {"field along a": -6.51, "field along c": -1.86, "mean": -4.96}, "equal_relaxation_times": {"field along a": -3.23, "field along c": 8.7, "mean": 0.746}}, "PBEsol": {"equal_mean_free_paths": {"field along a": -5.54, "field along c": -3.19, "mean": -4.76}, "equal_relaxation_times": {"field along a": -2.64, "field along c": 7.9, "mean": 0.872}}, "LAK": {"equal_mean_free_paths": {"field along a": -6.67, "field along c": 0.829, "mean": -4.17}, "equal_relaxation_times": {"field along a": -3.34, "field along c": 9.23, "mean": 0.846}}, "HSE06": {"equal_mean_free_paths": {"field along a": -4.81, "field along c": -3.34, "mean": -4.32}, "equal_relaxation_times": {"field along a": -1.54, "field along c": 9.89, "mean": 2.27}}, "r²SCAN with spin–orbit coupling": {"equal_mean_free_paths": {"field along a": -6.1, "field along c": -5.59, "mean": -5.93}, "equal_relaxation_times": {"field along a": -2.1, "field along c": 9.52, "mean": 1.77}}}, "its_mean_for_equal_paths": {"sign": "All 5 methods with a value have it negative, though they share that assumption.", "range_across_methods_1e-10_m3_C": 1.76, "as_percent_of_their_mean_size": 36.0, "equal_times_give_the_opposite_sign_in": ["r²SCAN", "PBEsol", "LAK", "HSE06", "r²SCAN with spin–orbit coupling"]}, "by_band_in_r²SCAN_for_equal_paths": {"about": "The bands near the Fermi level, upwards in energy, but for those with next to no part. Two that a screw axis sticks together on a face of the zone count as one.", "bands": [{"percent_of_the_conductivity": 0.0, "part_of_the_mean_Hall_coefficient_1e-10_m3_C": 0.022}, {"percent_of_the_conductivity": 36.4, "part_of_the_mean_Hall_coefficient_1e-10_m3_C": 11.3}, {"percent_of_the_conductivity": 56.3, "part_of_the_mean_Hall_coefficient_1e-10_m3_C": -14.2}, {"percent_of_the_conductivity": 7.4, "part_of_the_mean_Hall_coefficient_1e-10_m3_C": -2.11}]}, "magnetoresistance": {"about": "The rise of the resistivity in a field, in % and to no finer than 0.001, for equal paths. It depends only on the field times the path. A mean is over fields and currents along x, y and z. These values have no lab check.", "transverse_mean": {"r²SCAN": {"100 T nm": 8.5, "1000 T nm": 160.0}, "PBEsol": {"100 T nm": 8.6, "1000 T nm": 160.0}, "LAK": {"100 T nm": 8.2, "1000 T nm": 150.0}, "HSE06": {"100 T nm": 9.0, "1000 T nm": 160.0}, "r²SCAN with spin–orbit coupling": {"100 T nm": 8.1, "1000 T nm": 160.0}}, "longitudinal_mean": {"r²SCAN": {"100 T nm": 5.1, "1000 T nm": 58.0}, "PBEsol": {"100 T nm": 5.2, "1000 T nm": 59.0}, "LAK": {"100 T nm": 4.8, "1000 T nm": 55.0}, "HSE06": {"100 T nm": 5.5, "1000 T nm": 62.0}, "r²SCAN with spin–orbit coupling": {"100 T nm": 4.4, "1000 T nm": 56.0}}, "in_r²SCAN_at_100_T_nm": {"field along x": {"current along x": 6.6, "current along y": 10.0, "current along z": 8.3}, "field along y": {"current along x": 10.0, "current along y": 6.6, "current along z": 8.3}, "field along z": {"current along x": 7.2, "current along y": 7.2, "current along z": 1.9}}}, "Fermi_surface": {"r²SCAN": {"rho_lambda_1e-16_ohm_m2": {"along a": 28.2, "along c": 11.8, "mean": 19.3}, "mean_speed_1e5_m_s": 8.98, "ballistic_conductance_1e15_S_m2": {"(001)": 0.53, "(100)": 0.298, "(110)": 0.288, "(101)": 0.439, "(111)": 0.404}}, "PBEsol": {"rho_lambda_1e-16_ohm_m2": {"along a": 27.7, "along c": 12.0, "mean": 19.3}, "mean_speed_1e5_m_s": 8.61, "ballistic_conductance_1e15_S_m2": {"(001)": 0.522, "(100)": 0.301, "(110)": 0.29, "(101)": 0.436, "(111)": 0.404}}, "LAK": {"rho_lambda_1e-16_ohm_m2": {"along a": 27.6, "along c": 11.6, "mean": 18.9}, "mean_speed_1e5_m_s": 9.04, "ballistic_conductance_1e15_S_m2": {"(001)": 0.541, "(100)": 0.306, "(110)": 0.295, "(101)": 0.446, "(111)": 0.41}}, "HSE06": {"rho_lambda_1e-16_ohm_m2": {"along a": 29.0, "along c": 12.3, "mean": 20.0}, "mean_speed_1e5_m_s": 9.77, "ballistic_conductance_1e15_S_m2": {"(001)": 0.507, "(100)": 0.288, "(110)": 0.276, "(101)": 0.424, "(111)": 0.392}}, "r²SCAN with spin–orbit coupling": {"rho_lambda_1e-16_ohm_m2": {"along a": 30.5, "along c": 12.9, "mean": 21.0}, "mean_speed_1e5_m_s": 8.39, "ballistic_conductance_1e15_S_m2": {"(001)": 0.483, "(100)": 0.271, "(110)": 0.265, "(101)": 0.404, "(111)": 0.373}}}, "at_0_K": {"Hall_coefficient_1e-10_m3_C": {"r²SCAN": {"equal_mean_free_paths": {"field along a": -8.67, "field along c": -3.38, "mean": -6.91}, "equal_relaxation_times": {"field along a": -4.31, "field along c": 8.11, "mean": -0.17}}}, "largest_change_of_a_component_with_finer_meshes_and_sheets_in_r²SCAN": {"equal_mean_free_paths": {"1e-10_m3_C": 0.034, "percent_of_the_largest_component": 0.4}, "equal_relaxation_times": {"1e-10_m3_C": 0.005, "percent_of_the_largest_component": 0.1}}}, "copper_calculated_likewise": {"Hall_coefficient_at_295_K_1e-10_m3_C": {"with_the_phonons'_scattering": {"r²SCAN": -0.399, "PBEsol": -0.389, "RPBE": -0.477}, "equal_mean_free_paths": {"r²SCAN": -0.357, "PBEsol": -0.358, "LAK": -0.35, "HSE06": -0.375}, "equal_relaxation_times": {"r²SCAN": -0.452, "PBEsol": -0.453, "LAK": -0.444, "HSE06": -0.472}}, "transverse_magnetoresistance_at_100_T_nm_percent": {"r²SCAN": 0.027, "PBEsol": 0.027, "LAK": 0.027, "HSE06": 0.028}}, "structure_in_r²SCAN": {"conventional_cell": {"lengths_A": [8.9489, 8.9489, 8.3088], "angles_deg": [90.0, 90.0, 90.0]}, "primitive_vectors_A": [[-4.4745, 4.4745, 4.1544], [4.4745, -4.4745, 4.1544], [4.4745, 4.4745, -4.1544]], "fractional_sites": [["Rb", 0.25, 0.25, 0.0], ["Rb", 0.75, 0.75, 0.0], ["Au", 0.8179, 0.3179, 0.8053], ["Au", 0.5126, 0.0126, 0.1947], ["Au", 0.3179, 0.5126, 0.5], ["Au", 0.0126, 0.8179, 0.5], ["Au", 0.9874, 0.1821, 0.5], ["Au", 0.6821, 0.4874, 0.5], ["Au", 0.4874, 0.9874, 0.8053], ["Au", 0.1821, 0.6821, 0.1947], ["In", 0.8598, 0.3598, 0.2196], ["In", 0.1402, 0.6402, 0.7804], ["In", 0.3598, 0.1402, 0.5], ["In", 0.6402, 0.8598, 0.5]]}, "notes_on_the_results": {"doubts": ["In HSE06 the program warned of a possible lower state, with a gap or unpaired spins, though true metals can get that warning too. None was searched for.", "The mean Hall coefficient's sign depends on the scattering: r²SCAN's for equal paths is the opposite of that for equal times, and so may be wrong.", "In r²SCAN its bands' parts of the mean Hall coefficient for equal paths nearly cancel, so unequal scattering could change even its sign.", "In r²SCAN its ρλ differs 2.4-fold between directions, so a polycrystal's Hall coefficient can lie far from this mean."]}, "run_times": ["r²SCAN relaxation of the crystal, with a search for lower electronic states, in our DFT code (14 atoms): 369 s on 32 vCPUs (AMD EPYC).", "r²SCAN Fermi sheets at 295 K, with their orbits in a magnetic field, in our DFT code, in which at least one calculation stopped for want of memory: 90 s on 16 vCPUs (AMD EPYC).", "r²SCAN Fermi sheets at 295 K, with their orbits in a magnetic field, in our DFT code (14 atoms): 315 s on 16 vCPUs (AMD EPYC).", "r²SCAN Fermi sheets at 0 K, with their orbits in a magnetic field, in our DFT code, 2 runs (14 atoms): 228 to 317 s each on 16 vCPUs (Intel Xeon).", "PBEsol Fermi sheets at 295 K, with their orbits in a magnetic field, in our DFT code, in which at least one calculation stopped for want of memory: 333 s on 16 vCPUs (Intel Xeon).", "PBEsol Fermi sheets at 295 K, with their orbits in a magnetic field, in our DFT code (14 atoms): 199 s on 16 vCPUs (AMD EPYC).", "LAK Fermi sheets at 295 K, with their orbits in a magnetic field, in our DFT code, in which at least one calculation stopped for want of memory: 163 s on 16 vCPUs (Intel Xeon).", "LAK Fermi sheets at 295 K, with their orbits in a magnetic field, in our DFT code (14 atoms): 239 s on 16 vCPUs (Intel Xeon).", "HSE06 Fermi sheets at 295 K, with their orbits in a magnetic field, in our DFT code, in which at least one calculation stopped for want of memory: 178 s on 16 vCPUs (AMD EPYC).", "HSE06 Fermi sheets at 295 K, with their orbits in a magnetic field, in our DFT code (14 atoms): 489 s on 16 vCPUs (AMD EPYC 9755).", "r²SCAN with spin–orbit coupling Fermi sheets at 295 K, with their orbits in a magnetic field, in our DFT code, in which at least one calculation stopped for want of memory: 1,480 s on 16 vCPUs (Intel Xeon).", "r²SCAN with spin–orbit coupling Fermi sheets at 295 K, with their orbits in a magnetic field, in our DFT code (14 atoms): 290 s on 16 vCPUs (AMD EPYC).", "r²SCAN Fermi sheets at 295 K, for the sum over their triangles, in our DFT code, in which at least one calculation stopped for want of memory: 104 s on 16 vCPUs (Intel Xeon).", "r²SCAN Fermi sheets at 295 K, for the sum over their triangles, in our DFT code (14 atoms): 1,397 s on 32 vCPUs (Intel Xeon).", "PBEsol Fermi sheets at 295 K, for the sum over their triangles, in our DFT code, in which at least one calculation stopped for want of memory: 51 s on 16 vCPUs (AMD EPYC).", "PBEsol Fermi sheets at 295 K, for the sum over their triangles, in our DFT code (14 atoms): 50 s on 32 vCPUs (AMD EPYC).", "LAK Fermi sheets at 295 K, for the sum over their triangles, in our DFT code, in which at least one calculation stopped for want of memory: 177 s on 16 vCPUs (Intel Xeon).", "LAK Fermi sheets at 295 K, for the sum over their triangles, in our DFT code (14 atoms): 77 s on 32 vCPUs (AMD EPYC).", "HSE06 Fermi sheets at 295 K, for the sum over their triangles, in our DFT code (14 atoms): 247 s on 16 vCPUs (Intel Xeon).", "r²SCAN with spin–orbit coupling Fermi sheets at 295 K, for the sum over their triangles, in our DFT code, in which at least one calculation stopped for want of memory: 362 s on 16 vCPUs (Intel Xeon).", "r²SCAN with spin–orbit coupling Fermi sheets at 295 K, for the sum over their triangles, in our DFT code (14 atoms): 153 s on 32 vCPUs (AMD EPYC)."]}